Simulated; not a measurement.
{"formula": "SrZnOTe", "space_group": "P6_3mc", "property": "refractive index and optical absorption", "method": {"name": "r²SCAN by independent particles, moved to HSE06's gap, without excitons, local fields, phonons or spin–orbit coupling", "program": "dft", "known_error": "In our tests on 54 crystals with direct gaps over 1.2 eV, it missed the refractive index measured below the gap by 3% on average, while Abbe numbers were about a quarter too high, and absorption near the edge was often only half the measured."}, "notes": ["If p, d or f levels of Te form a band edge, spin–orbit coupling mixes them, which can shrink the spread between polarisations.", "The onsets share the error of HSE06's gap. In our tests on 150 semiconductors to which it gave 1 to 4 eV, HSE06 missed the measured gap by 0.3 eV on average, and was up to about 1 eV too narrow in ionic ones.", "The remaining notes are on the crystal's structure and ground state.", "The gap of an oxide of Zn, Cd, In or tetravalent Sn in r²SCAN is often half the real one.", "With spin–orbit coupling a gap in r²SCAN is usually too narrow, so it needn't be nearer the real one than the gap without."], "caution": "Some of these results are doubtful; see the notes after them.", "values": {"refractive_index_at_long_wavelengths": 2.33, "electronic_permittivity": 5.42, "refractive_index_at_589_nm": 2.47, "refractive_index_at_589_nm_by_polarisation": {"across c": 2.56, "along c": 2.29}, "birefringence_at_long_wavelengths": 0.19, "birefringence_at_589_nm": 0.262, "abbe_number": 12, "onset_of_direct_absorption_at_1_per_μm_eV": 2.95, "onset_above_band_gap_eV": 0.05, "onset_of_direct_absorption_at_10_per_μm_eV": 4.01, "direct_absorption_at_589_nm_per_μm": 0, "efficiency_of_an_ideal_solar_cell_0.5_μm_thick_by_direct_absorption_percent": 4.9}, "structure": {"cell": {"a": 4.185, "c": 12.374}, "sites": [["Sr", "2b", "1/3", "2/3", 0], ["Zn", "2a", 0, 0, 0.1993], ["O", "2a", 0, 0, 0.0463], ["Te", "2b", "1/3", "2/3", 0.2878]], "relaxed_in": "r²SCAN", "starting_structure": "a calculated one, made by putting other elements into a structure from the Materials Project or the Crystallography Open Database and relaxing it with the learned potential PET-OMat"}, "ground_state": {"method": "r²SCAN", "program": "dft", "energy_above_hull_meV_per_atom": 12, "magnetic_order": "none"}, "notes_on_the_results": {"notes": ["Every transition is moved up by 0.41 eV, which makes the least direct gap 2.89 eV, as in HSE06. That is also its band gap.", "The transition across r²SCAN's least direct gap, at Γ, is allowed: its Kane energy 2|p|²/m is 6.07 eV, as a mean over polarisations (9.1 across c and 0.00 along c). That is summed over the 2 transitions within about 0.03 eV of the lowest.", "Some polarisation reaches 1 per μm at 2.92 eV, and at 3.75 eV all of them do, a spread of 0.83 eV. By axis, it is first reached at 2.92 eV across c and 3.75 eV along c.", "Up to 10 eV, the mean ε₂, smoothed, has peaks of 11 at 4.5 eV and 11 at 6.7 eV.", "Sunlight (AM1.5G) offers 2.5 mA/cm² above the band gap of 2.89 eV, of which a film 500 nm thick on a mirror, with no reflection at its front, absorbs 2.1. With only the radiative loss of a perfect absorber with that gap, a film's efficiency would be 4.9%.", "Spin–orbit coupling, which is left out, narrows the least direct gap by 0.29 eV, and may move the onsets by as much. The Abbe number would be lower, with the edge so near to blue light."]}, "run_times": {"this_property": ["HSE06 single point (8 atoms, 72 k-points): 13 s on 16 vCPUs (AMD EPYC).", "r²SCAN single point with independent-particle optics, 2 runs (8 atoms, 147 k-points): 11 s (1 k-point for the optics, 25 empty bands) and 2.7 min (46 empty bands) on 4 vCPUs (AMD EPYC).", "Together these used 15 vCPU-minutes."]}}